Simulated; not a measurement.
{"fragment": "CH3CH(CH3)NH2", "formula": "C3H9N", "face": "CoSi₂(110)", "about": "Part of a network of reactions for the thermal atomic layer deposition of CoSi2 on itself. The slab was cut from the crystal at rev-vdW-DF2's lattice (a = 5.349 Å), and is 7.6 Å thick, with its lowest 60% of atoms held and Co and Si outermost. In rev-vdW-DF2 its surface energy is 16% above that of the lowest face that was tried, (111), at chemical potentials midway between those of the film's equilibria with its two neighbouring solids. In rev-vdW-DF2's tests of this slab with Cl, CO and an adatom, a finer k-mesh than the energies' moved an energy of adsorption by up to 0.03 eV (1.8%), a wider cell (where the site was the same) by 0.02 eV (1.3%), and more held layers by 0.03 eV (1.8%), where the percentages are of those energies' mean size.", "method": "Plane-wave PAW DFT. rev-vdW-DF2 made the structures and vibrations, from starts that learned potentials proposed, and r²SCAN+rVV10, optB88-vdW and RPBE are single points on those structures. optB88-vdW is close kin to rev-vdW-DF2, so their agreement shows little, and RPBE has no dispersion, so it binds large fragments too weakly. A star marks what is adsorbed. Each fragment is alone in its cell on a clean face, where a film that grows is crowded and rough. Energies are electronic, with no zero-point energy unless they say so. The slab is Co30Si60, with its lowest 54 atoms held, in a cell of 1.21 nm² by 25 Å, with a dipole correction. Its k-mesh is 2×2 shifted for structures and 3×3 shifted for energies, which are extrapolated from a Gaussian smearing of 0.2 eV. Each energy had a search for lower electronic states. rev-vdW-DF2's also tested for a magnet, and the other methods have spin only where it found one. Free molecules and solids were relaxed in rev-vdW-DF2 too, in cells and meshes of their own, and each method has one cutoff for them and the slab. Atoms count as bonded within 1.22 times the sum of their covalent radii plus 0.1 Å, and hollows of different stacking aren't told apart. Wavenumbers are with the slab held still, so by the reduced mass the stretch of a bond to one of its atoms is too low, by up to about half where that atom is much the lighter.", "search": "The learned potential PET-MAD relaxed 112 starts, which were made by docking it at random sites. It then tried 64 changes to the lowest. Another learned potential relaxed 144 more starts. DFT relaxed 5 of the proposed structures.", "known_errors": ["Against 9 binding energies of H, O and small molecules on Ru, Rh and Ir, derived from measurements, the mean absolute error was 0.33 eV (29% of the mean size) in rev-vdW-DF2, 0.49 (43%) in r²SCAN+rVV10, 0.33 (29%) in optB88-vdW and 0.29 (25%) in RPBE. In rev-vdW-DF2, all of them were too strong. RPBE's error is mostly that of NH₃ and two alkanes, which it binds too weakly or not at all. In rev-vdW-DF2, 7 differences between them of over 0.2 eV (0.61 on average) were 25% off, and 100% had the right sign. So rev-vdW-DF2 missed our pass mark (0.2 eV and 25%, with differences under 50% off and 85% right in sign). Trends between faces are barely tested. No measured case had a halogen, a precursor or a large ligand, or was on Mo or a compound.", "A random 75 early fragments were searched again, about three times as hard and from another seed. In rev-vdW-DF2 that found a state over 0.1 eV lower (3% of a mean formation energy) in 6 of them, by at most 0.8 eV. The larger ones among them had had about 50 to 65 starts on PET-MAD, where later ones have 112."], "adsorption_energy_eV": {"reaction": "CH3CH(CH3)NH2(g) → CH3CH(CH3)NH2*", "rev-vdW-DF2": -1.28, "r²SCAN+rVV10": -1.41, "optB88-vdW": -1.35, "RPBE": -0.56, "range": "0.85 eV, 74% of their mean size (0.13 eV without RPBE)", "signs": "agree"}, "formation_energy_eV": {"reaction": "3 CH4(g) + NH3(g) → CH3CH(CH3)NH2* + 3 H2(g)", "rev-vdW-DF2": 0.8, "r²SCAN+rVV10": 0.93, "optB88-vdW": 0.73, "RPBE": 2.0, "range": "1.27 eV, 114% of their mean size (0.20 eV without RPBE)", "signs": "agree"}, "desorption": {"about": "Whole, by detailed balance with an ideal gas, assuming that every collision sticks with no barrier, on 15 sites a nm². It may react sooner. The adsorbate's atoms vibrate harmonically on a rigid slab, with imaginary modes and those under 50 cm⁻¹ raised to that, which understates the entropy of what is loosely bound.", "°C": [200, 300, 400], "rev-vdW-DF2_zero_point_change_on_adsorbing_eV": 0.07, "free_energy_of_adsorption_at_10_Pa_eV": {"rev-vdW-DF2": [0.03, 0.29, 0.54], "r²SCAN+rVV10": [-0.09, 0.16, 0.42], "optB88-vdW": [-0.03, 0.23, 0.48], "RPBE": [0.76, 1.01, 1.27]}, "log10_rate_constant_per_s": {"rev-vdW-DF2": [4.4, 6.5, 8.0], "r²SCAN+rVV10": [3.0, 5.4, 7.1], "optB88-vdW": [3.7, 6.0, 7.6], "RPBE": [12.1, 12.9, 13.4], "range": [9.1, 7.5, 6.3], "range_without_RPBE": [1.4, 1.1, 0.9]}}, "in_rev-vdW-DF2": {"bonded": "N to 1 Co", "bonds_to_the_slab_Å": {"N11–Co(s)": [2.08]}, "own_bonds_Å": {"C1–C5": 1.53, "C5–C7": 1.52, "C5–N11": 1.5}, "bader_charge_e": 0.11, "bader_charges_e": {"C1": 0.02, "C5": 0.32, "C7": 0.01, "N11": -0.97}, "work_function_eV": {"clean": 5.09, "with_it": 4.18}, "d_band_centre_of_the_bonded_atoms_when_clean_eV": -1.17, "largest_move_of_a_slab_atom_Å": 0.19, "wavenumbers_cm-1": "23 50 64 118 146 210 226 278 372 399 519 597 800 901 922 934 1029 1046 1145 1166 1224 1321 1346 1358 1374 1427 1432 1449 1452 1572 2921 2929 2935 2997 3001 3014 3022 3310 3378", "poses_and_their_eV_above_it_on_the_structures_mesh": [["N to 1 Co", 0.0], ["N to 1 Co", 0.05], ["N to 1 Si", 0.07]], "structure_Å": "C1 0.00 0.00 4.55; H2 -1.10 0.04 4.46; H3 0.28 -0.96 5.03; H4 0.31 0.81 5.23; C5 0.67 0.15 3.19; H6 0.36 1.10 2.74; C7 2.19 0.11 3.29; H8 2.53 -0.85 3.73; H9 2.66 0.21 2.31; H10 2.55 0.92 3.93; N11 0.20 -0.92 2.26; H12 -0.80 -1.06 2.40; H13 0.64 -1.81 2.53; Co(s) 0.38 -0.77 0.19"}, "run_times": ["a search for a fragment's poses with the learned potential PET-MAD (103 atoms): 1,123 s on 16 vCPUs (Intel Xeon).", "relaxations with a learned potential, and not DFT (103 atoms): 48 s on one shared H100.", "rev-vdW-DF2 relaxation of a slab, 6 runs (90 to 103 atoms): 25 to 303 s each on 16 vCPUs (AMD EPYC).", "rev-vdW-DF2 single point on a slab, with a search for lower electronic states, 4 runs (90 to 103 atoms): 59 to 470 s each on 16 vCPUs (AMD EPYC, Intel Xeon).", "r²SCAN+rVV10 single point on a slab, with a search for lower electronic states, 2 runs (90 to 103 atoms): 132 to 383 s each on 16 vCPUs (AMD EPYC, Intel Xeon).", "optB88-vdW single point on a slab, with a search for lower electronic states, 2 runs (90 to 103 atoms): 89 to 154 s each on 16 vCPUs (Intel Xeon).", "RPBE single point on a slab, with a search for lower electronic states, 2 runs (90 to 103 atoms): 38 to 44 s each on 16 vCPUs (AMD EPYC).", "rev-vdW-DF2 force constants of an adsorbate by finite differences in the DFT code, 3 runs (103 atoms): 782 to 1,018 s each on 16 vCPUs (Intel Xeon)."]}